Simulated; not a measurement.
{"formula": "YBi15O24", "space_group": "Pm", "property": "surface energy and band edges", "of": {"face": "(0 1 1)", "terminations": ["Bi (out of 8 Bi), with half a plane of O at 1.03 Å and O at 1.21 Å beneath it as cut", "half a plane of O, with 3 O at 0.61 Å, 7 Bi (out of 8 Bi) at 1.10 Å and 2 O at 1.60 Å beneath it as cut"]}, "method": {"name": "r²SCAN on a slab", "program": "dft"}, "notes": ["The cut isn't flat, but goes round some atoms.", "The cut breaks 9.3 Bi–O (2.09 to 2.65 Å) bonds per nm², besides 6.5 Bi–O (2.70 to 3.01 Å) contacts, for the two new faces together.", "The slab's two sides differ, so its energy and stress are their means, and any pair of numbers is in the order of the terminations.", "The slab is bare and stoichiometric. A learned potential (PET-OMat) chose its cut.", "The values leave out spin–orbit coupling.", "The remaining notes are on the crystal's structure and ground state.", "The gap in r²SCAN is typically 20 to 30% too narrow, by our tests.", "With spin–orbit coupling a gap in r²SCAN is usually too narrow, so it needn't be nearer the real one than the gap without."], "caution": "Some of these results are doubtful; see the notes after them.", "values": {"mean_surface_energy_J_per_m2": null, "ionisation_energy_eV": null, "electron_affinity_eV": null}, "structure": {"cell": {"a": 7.856, "b": 7.679, "c": 11.31, "beta": 91.13}, "sites": [["Y", "1a", -0.0014, 0, -0.0043], ["Bi", "1a", 0.0303, 0, 0.5055], ["Bi", "1a", 0.5288, 0, 0.0175], ["Bi", "1a", 0.5477, 0, 0.5073], ["Bi", "1b", 0.0481, 0.5, 0.5064], ["Bi", "1b", 0.0587, 0.5, 0.0184], ["Bi", "1b", 0.5334, 0.5, 0.5184], ["Bi", "1b", 0.5373, 0.5, 0.0153], ["Bi", "2c", 0.2705, 0.2498, 0.26], ["Bi", "2c", 0.2916, 0.252, 0.7618], ["Bi", "2c", 0.7745, 0.2451, 0.2566], ["Bi", "2c", 0.7902, 0.2476, 0.7599], ["O", "1a", 0.7703, 0, 0.0922], ["O", "1a", 0.7851, 0, 0.3375], ["O", "1a", 0.7918, 0, 0.588], ["O", "1a", 0.7922, 0, 0.8369], ["O", "1b", 0.2723, 0.5, 0.1852], ["O", "1b", 0.2927, 0.5, 0.4349], ["O", "1b", 0.2898, 0.5, 0.6863], ["O", "1b", 0.2943, 0.5, 0.9343], ["O", "2c", 0, 0.2768, 0.8866], ["O", "2c", 0.0953, 0.2031, 0.6308], ["O", "2c", 0.1033, 0.2015, 0.117], ["O", "2c", 0.4882, 0.2039, 0.1438], ["O", "2c", 0.4937, 0.1999, 0.6388], ["O", "2c", 0.602, 0.2973, 0.3948], ["O", "2c", 0.5997, 0.2996, 0.8903], ["O", "2c", 0.9969, 0.3002, 0.3742]], "relaxed_in": "r²SCAN", "starting_structure": "a calculated one from the Materials Project", "slab": {"atoms": 120, "thickness_A": 19.1, "surface_cell": {"a": 7.86, "b": 13.67, "gamma": 90.9}}}, "ground_state": {"method": "r²SCAN", "program": "dft", "energy_above_hull_meV_per_atom": 34, "magnetic_order": "none"}, "notes_on_the_results": {"notes": ["As cut, the slab has an electric field inside, from a polar cut or from charge that passes between its sides, and it wasn't relaxed. Another termination of this face needn't have one. Such a field tilts a slab's levels, and makes its energy depend on its thickness. So its figures are unreliable, and none is given as a value.", "The remaining notes are on the crystal's structure and ground state.", "The ground state's band edges weren't searched for again with spin–orbit coupling, so its gap with that may be too wide."], "on_the_method": {"known_error": "None applies, since it gives no value."}}, "run_times": {"this_property": ["The learned potential PET-OMat, first guess at the structure, which DFT may not use (40 atoms): 12 s on 4 vCPUs (AMD EPYC).", "The learned potential PET-OMat, screening and relaxations of candidate slabs, 5 runs (at most 128 atoms): from 3.6 min (1 face) to 23 min (14 faces) on 16 vCPUs (AMD EPYC), summing to 42 min.", "r²SCAN single point, 7 runs: from 47 s (80 atoms, 2 k-points, cell with vacuum) to 8.9 min (120 atoms, 6 k-points, cell with vacuum) on 4 vCPUs, summing to 27 min.", "r²SCAN single point, 4 runs: from 9 s (200 atoms, 6 k-points, cell with vacuum) to 29 s (200 atoms, 20 k-points, cell with vacuum) on one H100 GPU, summing to 65 s.", "r²SCAN single point, 10 runs: from 55 s (120 atoms, 2 k-points, cell with vacuum) to 13 min (120 atoms, 28 k-points, cell with vacuum) on 16 vCPUs, summing to 39 min.", "r²SCAN single point, 4 runs: from 42 s (40 atoms, 28 k-points) to 4.2 min (120 atoms, 4 k-points, cell with vacuum) on 4 vCPUs, summing to 8.2 min.", "r²SCAN relaxation in a fixed cell, 3 runs (cell with vacuum): from 1.7 min (80 atoms, 6 k-points, 12 steps) to 23 min (200 atoms, 4 k-points, 26 steps) on 16 vCPUs (AMD EPYC), summing to 28 min.", "r²SCAN single point with band energies (120 atoms, 6 k-points, bands at 17 k-points, cell with vacuum): 2.5 min on 16 vCPUs (AMD EPYC).", "r²SCAN single point with band energies, 2 runs (40 atoms, bands at 1 k-point): 23 s (12 k-points) and 77 s (18 k-points) on 4 vCPUs (Intel Xeon).", "r²SCAN single point with band energies (200 atoms, 4 k-points, bands at 14 k-points, cell with vacuum): 17 s on one H100 GPU.", "HSE06 single point with band energies (40 atoms, 18 k-points, bands at 1 k-point): 55 s on 32 vCPUs (Intel Xeon).", "HSE06 single point, 2 runs (2 k-points, cell with vacuum): 1.7 min (80 atoms) and 6.8 min (120 atoms) on 16 vCPUs.", "r²SCAN relaxation in a fixed cell (120 atoms, 4 k-points, cell with vacuum, 16 steps): 4.0 min on 16 vCPUs (AMD EPYC).", "Together these used 36 vCPU-hours and 82 s of an H100.", "These runs were for 7 cuts of its faces together."]}}